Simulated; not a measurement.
{"formula": "Ca3AgIn", "space_group": "Cmcm", "property": "orbital make-up of the electronic states", "method": {"name": "r²SCAN, with Löwdin's projections of the states", "program": "our DFT code", "known_error": "In our tests on 61 crystals, our DFT code and VASP agreed within 0.05 eV on a centre and 1 point on a share nine times in ten, but another choice of orbitals often changes a share by 10 to 60% of itself, and typically moves a centre by 0.1 eV, or by 0.3 for an early metal's d and 0.7 for a metal's p."}, "notes": ["Our DFT code projects the states on free atoms' orbitals, made orthogonal by Löwdin's method, and our own script averages over energy, so counts and shares are approximate.", "A shell's centre is the mean energy of the middle 80% of its filled states, over all its element's atoms, and its marks are the means around their 10% and 90% points. Its count includes its share of the bonds, so a formally empty shell has one too.", "Energies are from the Fermi level, and states are counted down to −12 eV, or −17 for In 5s and In 5p. A shell may have gaps between its marks, so its centre is a mean and needn't be a level. Weight in a distant band can pull a mark far out, and the centre too.", "Densities of states are of both spins, and are converged to about 5%, except beside narrow peaks and in dips. Those at the Fermi level are averaged over about 0.1 eV, so beside a steep edge they take in its tail.", "The rest of the states lies in shells that aren't named, such as most elements' outer s, or in no orbital, as between the atoms. Most metals' empty p shells aren't projected on, so their neighbours' counts and shares take in part of that weight.", "The empty d shell of Ca is projected on for the shares, and not for the counts.", "The d shell of Ca is wide enough to take in part of the neighbours' states, so its weight at the Fermi level can be too high.", "These states are calculated without spin–orbit coupling, which would split In 5p."], "values": {"filled_shells": {"Ag 4d": {"electrons_per_atom": 9.9, "centre_eV": -4.69, "lower_mark_eV": -4.8, "upper_mark_eV": -4.5}, "In 5s": {"electrons_per_atom": 1.7, "centre_eV": -5.28, "lower_mark_eV": -6.2, "upper_mark_eV": -2.4}, "In 5p": {"electrons_per_atom": 3.5, "centre_eV": -1.23, "lower_mark_eV": -3.3, "upper_mark_eV": -0.3}}, "states_at_the_fermi_level_per_eV_per_atom": 0.66, "mean_states_per_eV_per_atom_in_ranges_from_the_fermi_level": {"−1.5 to 0 eV": 0.61, "−0.3 to 0 eV": 0.67, "0 to 0.3 eV": 0.61, "0 to 1.5 eV": 0.64}, "shares_at_the_fermi_level_percent": {"Ca 3d": 49, "In 5p": 26, "Ag 4d": 2, "In 5s": 1, "the rest": 22}, "states_at_the_fermi_level_per_eV_per_atom_of_its_element": {"Ca 3d": 0.54, "Ag 4d": 0.059, "In 5s": 0.019, "In 5p": 0.87}}, "structure": {"cell": {"a": 5.372, "b": 20.857, "c": 5.36}, "sites": [["Ca", "4c", 0, 0.072, 0.25], ["Ca", "4c", 0, 0.2492, 0.25], ["Ca", "4c", 0, 0.4261, 0.25], ["Ag", "4c", 0, 0.66, 0.25], ["In", "4c", 0, 0.842, 0.25]], "relaxed_in": "r²SCAN", "starting_structure": "a calculated one from the Alexandria database"}, "ground_state": {"method": "r²SCAN", "program": "our DFT code", "energy_above_hull_meV_per_atom": 60, "magnetic_order": "none"}, "notes_on_the_results": {"notes": ["Within 1.5 eV of the Fermi level the density of states, per eV and atom and averaged over about 0.1 eV, is highest (0.98) at the upper end of that range. Within 1.5 eV of the Fermi level it is lowest (0.35) at +0.55 eV."]}, "run_times": {"this_property": ["Our DFT code, r²SCAN single point with density of states, 2 runs (10 atoms, 7×7×7 k-mesh, 2,028-point k-mesh for the density of states): 42 to 43 s each on 16 vCPUs (AMD EPYC).", "Of these, the runs added for the analysis of the shells (methods run: r²SCAN) used 11 vCPU-minutes.", "Of these, the runs added for the analysis of the Fermi level (methods run: r²SCAN) used 11 vCPU-minutes.", "A calculation may also rest on runs that weren't added for it."]}}